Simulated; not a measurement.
{"formula": "TiCo2Al3", "space_group": "P4/mmm", "property": "electric field gradients and quadrupole couplings", "method": {"name": "r²SCAN", "program": "dft", "known_error": "In our tests on 74 crystals, none a known magnet or with a U, 83 quadrupole couplings lay typically 10% from the measured ones, but small ones can be far off, and in four salts with nearly degenerate d orbitals Fe's Mössbauer splittings were mostly 1.6 to 3 times too large."}, "notes": ["The gradients are for atoms at rest. Vzz is the tensor's principal value of largest size. A coupling is the size of eQVzz/h, for the isotope's tabulated quadrupole moment Q (Stone, IAEA, INDC(NDS)-0833, 2021). A site's number counts its element's sites in the structure's order.", "The gradients are those of the magnetic state, whose order, uneven filling of the orbitals or slight distortion can give a site a gradient or an asymmetry that the structure's symmetry forbids. Where it makes a site's atoms differ, the largest is given. An NQR line leaves out the hyperfine field of that order, which would split it.", "The remaining notes are on the crystal's structure and ground state.", "r²SCAN puts the magnetic metals Cr, Fe and Co too low in energy beside many of their compounds, so one that has been made can seem unstable, most of all where that element is among its competing phases.", "r²SCAN can give a metal moments that are too large, or that the real one lacks, and can choose the wrong order."], "caution": "Some of these results are doubtful; see the notes after them.", "structure": {"cell": {"a": 2.837, "c": 9.638}, "sites": [["Ti", "1a", 0, 0, 0], ["Co", "2g", 0, 0, 0.352], ["Al", "1d", 0.5, 0.5, 0.5], ["Al", "2h", 0.5, 0.5, 0.2065]], "relaxed_in": "r²SCAN", "starting_structure": "a calculated one from the Alexandria database"}, "values": {"sites": {"Ti": {"Vzz_1e21_V_per_m2": 2.91, "asymmetry": 0.28, "isotope": "49Ti", "quadrupole_coupling_size_MHz": 17.4, "highest_NQR_line_MHz": 3.69}, "Co": {"Vzz_1e21_V_per_m2": 1.03, "asymmetry": 0.11, "isotope": "59Co", "quadrupole_coupling_size_MHz": 10.5, "highest_NQR_line_MHz": 2.24}, "Al1": {"Vzz_1e21_V_per_m2": 0.13, "asymmetry": 0.37, "Vzz_axis": "at right angles to c", "isotope": "27Al", "quadrupole_coupling_size_MHz": 0.455, "highest_NQR_line_MHz": 0.133}, "Al2": {"Vzz_1e21_V_per_m2": -0.95, "asymmetry": 0.06, "Vzz_axis": "along c", "isotope": "27Al", "quadrupole_coupling_size_MHz": 3.36, "highest_NQR_line_MHz": 1.01}}}, "ground_state": {"method": "r²SCAN", "program": "dft", "energy_above_hull_meV_per_atom": 40, "magnetic_order": "antiferromagnetic"}, "notes_on_the_results": {"notes": ["By Löwdin's projections, Al1's p orbital along the axis of Vzz holds 0.79 electrons, and the two across it 0.80 each on average; Al2's p orbital along the axis of Vzz holds 0.88 electrons, and the two across it 0.79 each on average. These counts move charge from anions to cations, so they compare only between sites with like neighbours, and to about 0.03 electron. In our tests an imbalance of under 0.2 electron followed the gradient poorly.", "At Ti and Co, a coarser mesh of k-points may change the gradient by up to a quarter, or by 0.04 × 10²¹ V/m² where it is small.", "The remaining notes are on the crystal's structure and ground state.", "In its magnetic order, a distortion strains the crystal by up to 0.8%, which is averaged out in the structure that is given."]}, "run_times": {"this_property": ["r²SCAN single point with electric field gradients, 2 runs (12 atoms, spin-polarised): 33 s (576 k-points) and 58 s (1,248 k-points) on 16 vCPUs (AMD EPYC).", "r²SCAN single point (12 atoms, 800 k-points, spin-polarised): 61 s on 16 vCPUs (AMD EPYC).", "Together these used 41 vCPU-minutes."]}}